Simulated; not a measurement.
{"formula": "TiTa5Sn2", "space_group": "P-4m2", "property": "electric field gradients and quadrupole couplings", "method": {"name": "r²SCAN", "program": "dft", "known_error": "In our tests on 74 crystals, none a known magnet or with a U, 83 quadrupole couplings lay typically 10% from the measured ones, but small ones can be far off, and in four salts with nearly degenerate d orbitals Fe's Mössbauer splittings were mostly 1.6 to 3 times too large."}, "notes": ["The gradients are for atoms at rest. Vzz is the tensor's principal value of largest size. A coupling is the size of eQVzz/h, for the isotope's tabulated quadrupole moment Q (Stone, IAEA, INDC(NDS)-0833, 2021). A site's number counts its element's sites in the structure's order.", "Spin–orbit coupling is left out, which can move the gradients at and beside Ta and Sn. In our tests it moved some heavy elements' by next to nothing, and Bi's in Bi₂Se₃ by over half.", "The gradients are those of the magnetic state, whose order, uneven filling of the orbitals or slight distortion can give a site a gradient or an asymmetry that the structure's symmetry forbids. Where it makes a site's atoms differ, the largest is given. An NQR line leaves out the hyperfine field of that order, which would split it."], "caution": "Some of these results are doubtful; see the notes after them.", "values": {"sites": {"Ti": {"Vzz_1e21_V_per_m2": -2.02, "asymmetry": 0.0, "Vzz_axis": "along c (towards a neighbouring Ta)", "isotope": "49Ti", "quadrupole_coupling_size_MHz": 12.1, "highest_NQR_line_MHz": 2.59}, "Ta1": {"Vzz_1e21_V_per_m2": 10.4, "asymmetry": 0.0, "isotope": "181Ta", "quadrupole_coupling_size_MHz": 797, "highest_NQR_line_MHz": 171}, "Ta2": {"Vzz_1e21_V_per_m2": -3.02, "asymmetry": 0.38, "isotope": "181Ta", "quadrupole_coupling_size_MHz": 231, "highest_NQR_line_MHz": 48.8}, "Sn": {"Vzz_1e21_V_per_m2": -0.3, "asymmetry": 0.97}}}, "structure": {"cell": {"a": 5.29, "c": 5.272}, "sites": [["Ti", "1a", 0, 0, 0], ["Ta", "1d", 0, 0, 0.5], ["Ta", "4k", 0.25, 0.5, 0.2591], ["Sn", "2g", 0, 0.5, 0.7588]], "relaxed_in": "r²SCAN", "starting_structure": "a calculated one from the Open Quantum Materials Database"}, "ground_state": {"method": "r²SCAN", "program": "dft", "energy_above_hull_meV_per_atom": 52, "magnetic_order": "antiferromagnetic"}, "notes_on_the_results": {"notes": ["At Ta1, Ta2 and Sn, a coarser mesh of k-points may change the gradient by up to a quarter, or by 0.04 × 10²¹ V/m² where it is small.", "Where the asymmetry is near 1, Vzz's sign and axis say little.", "The remaining notes are on the crystal's structure and ground state.", "DFT often gives a metal weak moments that the real one lacks, so this one's may not be real."]}, "run_times": {"this_property": ["r²SCAN single point with electric field gradients, 2 runs (16 atoms, spin-polarised): 42 s (7×7×7 k-mesh) and 90 s (9×9×9 k-mesh) on 16 vCPUs (AMD EPYC)."]}}